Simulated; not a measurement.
{"formula": "HfTiNi4Al2", "space_group": "P4/mmm", "property": "orbital make-up of the electronic states", "method": {"name": "r²SCAN, with Löwdin's projections of the states", "program": "our DFT code", "known_error": "In our tests on 61 crystals, our DFT code and VASP agreed within 0.05 eV on a centre and 1 point on a share nine times in ten, but another choice of orbitals often changes a share by 10 to 60% of itself, and typically moves a centre by 0.1 eV, or by 0.3 for an early metal's d and 0.7 for a metal's p."}, "notes": ["Our DFT code projects the states on free atoms' orbitals, made orthogonal by Löwdin's method, and our own script averages over energy, so counts and shares are approximate.", "A shell's centre is the mean energy of the middle 80% of its filled states, over all its element's atoms, and its marks are the means around their 10% and 90% points. Its count includes its share of the bonds, so a formally empty shell has one too.", "Energies are from the Fermi level, and states are counted down to −12 eV, or −17 for Hf 5d, Ti 3d and Al 3p. A shell may have gaps between its marks, so its centre is a mean and needn't be a level. Weight in a distant band can pull a mark far out, and the centre too.", "Densities of states are of both spins, and are converged to about 5%, except beside narrow peaks and in dips. Those at the Fermi level are averaged over about 0.1 eV, so beside a steep edge they take in its tail.", "The rest of the states lies in shells that aren't named, such as most elements' outer s, or in no orbital, as between the atoms. Most metals' empty p shells aren't projected on, so their neighbours' counts and shares take in part of that weight.", "These states are calculated without spin–orbit coupling, which would split Hf 5d."], "values": {"filled_shells": {"Hf 5d": {"electrons_per_atom": 3.3, "centre_eV": -3.2, "lower_mark_eV": -5.9, "upper_mark_eV": -0.8}, "Ti 3d": {"electrons_per_atom": 2.9, "centre_eV": -2.49, "lower_mark_eV": -4.9, "upper_mark_eV": -0.4}, "Ni 3d": {"electrons_per_atom": 8.9, "centre_eV": -2.35, "lower_mark_eV": -3.6, "upper_mark_eV": -1.0}, "Al 3p": {"electrons_per_atom": 2.6, "centre_eV": -3.53, "lower_mark_eV": -6.2, "upper_mark_eV": -0.8}}, "states_at_the_fermi_level_per_eV_per_atom": 0.69, "mean_states_per_eV_per_atom_in_ranges_from_the_fermi_level": {"−1.5 to 0 eV": 0.59, "−0.3 to 0 eV": 0.68, "0 to 0.3 eV": 0.69, "0 to 1.5 eV": 0.49}, "shares_at_the_fermi_level_percent": {"Ni 3d": 49, "Ti 3d": 18, "Hf 5d": 13, "Al 3p": 12, "the rest": 8}, "states_at_the_fermi_level_per_eV_per_atom_of_its_element": {"Hf 5d": 0.71, "Ti 3d": 0.98, "Ni 3d": 0.68, "Al 3p": 0.34}}, "structure": {"cell": {"a": 4.194, "c": 5.98}, "sites": [["Hf", "1a", 0, 0, 0], ["Ti", "1d", 0.5, 0.5, 0.5], ["Ni", "4i", 0, 0.5, 0.2647], ["Al", "1b", 0, 0, 0.5], ["Al", "1c", 0.5, 0.5, 0]], "relaxed_in": "r²SCAN", "starting_structure": "a calculated one from the Open Quantum Materials Database"}, "ground_state": {"method": "r²SCAN", "program": "our DFT code", "energy_above_hull_meV_per_atom": 10, "magnetic_order": "none"}, "notes_on_the_results": {"notes": ["Within 1.5 eV of the Fermi level the density of states, per eV and atom and averaged over about 0.1 eV, is highest (1.19) at −0.65 eV. It stays above half of that from −0.83 to +0.33 eV. Within 1.5 eV of the Fermi level it is lowest (0.10) at −1.10 eV."]}, "run_times": {"this_property": ["Our DFT code, r²SCAN single point with density of states (8 atoms, 486 k-points, 2,816-point k-mesh for the density of states): 14 s on 16 vCPUs (AMD EPYC)."]}}